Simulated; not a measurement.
{"formula": "NaPaBr6", "space_group": "C2/m", "property": "spin–orbit splittings at the band edges", "method": {"name": "r²SCAN with spin–orbit coupling", "program": "dft", "known_error": "In our tests on 11 semiconductors with no atom heavier than tellurium, r²SCAN's split-off energies were typically 5% under the measured ones (in Carrier and Wei, arXiv:cond-mat/0403409), while its gaps are usually too narrow, and its spin splittings have had only one test against measurement (Sakano et al., arXiv:1205.3005)."}, "notes": ["The bands, and so the gap, were made self-consistent with spin–orbit coupling, with no atom moved.", "The crystal has an inversion, which with time reversal keeps every level twofold, so no band's spins are split.", "Coordinates of k are in the reciprocal axes of the conventional cell.", "The remaining notes are on the crystal's structure and ground state.", "Few compounds of Pa have been made, so a missing competing phase is likelier than usual.", "Where empty 5f levels set the gap, that in r²SCAN+rVV10 can be far narrower than a hybrid functional's, and we haven't tested it against measurement.", "With spin–orbit coupling a gap in r²SCAN+rVV10 is usually too narrow, so it needn't be nearer the real one than the gap without."], "structure": {"cell": {"a": 7.053, "b": 11.616, "c": 6.919, "beta": 107.86}, "sites": [["Na", "2a", 0, 0, 0], ["Pa", "2d", 0, 0.5, 0.5], ["Br", "4i", 0.2513, 0, 0.7282], ["Br", "8j", 0.2243, 0.3347, 0.7426]], "relaxed_in": "r²SCAN+rVV10", "starting_structure": "a calculated one from the Alexandria database"}, "values": {"r²SCAN_gap_without_the_coupling_eV": 2.25, "r²SCAN_gap_with_the_coupling_eV": 2.08, "valence_top_at": "near k = (0.38, 1, −0.38)", "conduction_bottom_at": "Γ", "valence_spin_splitting_meV": 0, "valence_spin_splitting_coefficient_α_eV_Å": 0, "conduction_spin_splitting_meV": 0, "conduction_spin_splitting_coefficient_α_eV_Å": 0}, "ground_state": {"method": "r²SCAN+rVV10", "program": "dft", "energy_above_hull_meV_per_atom": 0, "magnetic_order": "none"}, "notes_on_the_results": {"notes": ["Without the coupling, neither edge is a threefold level that lies clear of the other bands, so no split-off energy is given."]}, "run_times": {"this_property": ["r²SCAN single point, 2 runs (8 atoms): 6 s (32 k-points) and 9 s (160 k-points) on 4 vCPUs (AMD EPYC).", "r²SCAN single point with band energies, 2 runs (8 atoms, 32 k-points): 8 s (bands at 43 k-points) and 27 s (bands at 66 k-points) on 4 vCPUs.", "r²SCAN+SOC single point with band energies (8 atoms, 32 k-points, with a search for the band edges over many further k-points): 7 s on 16 vCPUs (AMD EPYC).", "Together these used 5.2 vCPU-minutes."]}}